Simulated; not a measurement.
{"formula": "BaPtAs2", "space_group": "Cmcm", "property": "phonon-limited electrical resistivity", "method": {"name": "An attempt at harmonic phonons and their coupling to the electrons by linear response in r²SCAN, without spin–orbit coupling, and then at the Boltzmann equation, whose result our own script scales to the converged plasma energy", "program": "dft", "known_error": "In our tests, several metals that have been made had an imaginary phonon in PBEsol, and of the 48 that didn't, three had one in r²SCAN."}, "notes": ["The DFT code relaxed the crystal again in r²SCAN, where its volume is the same. Linear response gave its harmonic phonons and their coupling to the electrons, on a mesh that stands for a supercell 14 Å wide. The electrons' smearing of 0.4 eV, with which the phonons were calculated, can hide a weak charge-density wave. For the sums over the Fermi surface, the phonons and their coupling were interpolated onto a much denser mesh.", "Spin–orbit coupling is left out, which may matter with Pt."], "caution": "Some of these results are doubtful; see the notes after them.", "structure": {"cell": {"a": 4.708, "b": 17.192, "c": 4.647}, "sites": [["Ba", "4c", 0, 0.1049, 0.25], ["Pt", "4c", 0, 0.3114, 0.25], ["As", "4c", 0, 0.4612, 0.25], ["As", "4c", 0, 0.7495, 0.25]], "relaxed_in": "r²SCAN", "starting_structure": "a calculated one from the Materials Project"}, "values": {"resistivity_300K_microohm_cm": null}, "ground_state": {"method": "r²SCAN", "program": "dft", "energy_above_hull_meV_per_atom": 27, "magnetic_order": "none"}, "notes_on_the_results": {"notes": ["No value is given. Its phonons are real at the calculated wavevectors but come out imaginary between them, as they do in a crystal that is nearly unstable, or on a mesh that is too coarse. One such is 0.8i meV, which may be a real instability or the interpolation's fault. There were 3 runs, in which the phonons' mesh, the k-points and the Fermi surface's mesh stood for supercells of the following widths. At 11, 33 and 89 Å, some phonons came out imaginary between the calculated wavevectors. At 14, 28 and 112 Å, some phonons came out imaginary between the calculated wavevectors, and λ was 0.54. At 17, 34 and 103 Å, some phonons came out imaginary between the calculated wavevectors. No larger mesh was tried, by our limits on a calculation's memory and time. The last run that gave numbers is the one at 14, 28 and 112 Å.", "The run's numbers follow all the same. They may be far off.", "By the Boltzmann equation, phonons give a perfect crystal 36.8 μΩ cm at 300 K, as the inverse of its mean conductivity. It is 27.9 along a, 114 along b and 27.0 along c.", "Carriers, in r²SCAN: a plasma energy of 3.92 eV, 0.31 states per eV per atom at the Fermi level, and a root mean square speed of 0.67 × 10⁶ m/s. The plasma energy is a root mean square over directions. It is 4.35 along a, 2.31 along b and 4.68 along c.", "Scattering: λ = 0.54, and λ_tr = 0.50 with each collision counted by how much it turns the current. Half of λ_tr comes from phonons under 11.6 meV. The lifetime, by Drude's formula, is 8.65 fs.", "In μΩ cm, the resistivity is 1207 λ_tr over the square of the plasma energy in eV, times 0.98 for how fully 300 K excites the phonons, and times 0.96 for the rest: the current favours the states that scatter least, and the bands change within kT of the Fermi level. With only the temperature and the phonons' excitation changed, as in Ziman's formula, it rises by 0.349% per K at 300 K, and falls to 7.07 μΩ cm at 77 K, where that formula errs high. Half of the resistivity at 77 K comes from phonons under 10.6 meV.", "The mean free path, weighted by the current, is 6.72 nm. A square wire 8 nm wide along c, the best of three directions at right angles, would have 38.3 μΩ cm, if its walls scatter every electron diffusely. Wires in other directions may differ: in our two tests on cubic metals, they gave up to 7% more in NiAl, and about twice as much in ReO₃.", "By Drude's formula, the resistivity is scaled from the plasma energy on the Fermi surface's mesh to the converged one. The mean free path isn't scaled, and its change with the mesh isn't given. With an eighth of the points on the mesh for the Fermi surface, the resistivity comes out within 1%, and the wire's differs by under 1%. The full mesh's density of states is within 3% of the converged one. These numbers are from the run at 14, 28 and 112 Å. At q = (0, 1, 0), q = (0, 1, 0.5), q = (0.5, 0.5, 0) and q = (0.5, 0.5, 0.5) in the reciprocal axes of the cell that is given, where a distortion would double the primitive cell, the phonons are merely interpolated, so an instability there could be missed. The usual correction of the interpolated phonons, from a finer mesh of k-points, couldn't be had, so they are interpolated plainly, which can put λ a fifth or more off."]}, "run_times": {"this_property": ["r²SCAN single point, 2 runs (8 atoms): 9 s (48 k-points) and 52 s (512 k-points) on 4 vCPUs (Intel Xeon).", "r²SCAN relaxation (8 atoms, 224 k-points, 2 steps): 5 s on 16 vCPUs (AMD EPYC).", "r²SCAN DFPT electron–phonon coupling with its ground state, Boltzmann resistivity and Eliashberg equations, completed despite an imaginary phonon, 2 runs (8 atoms): 13 min (243 k-points, 9-point q-mesh, 4,608-point fine k- and q-mesh) and 30 min (160 k-points, 20-point q-mesh, 4,320-point fine k- and q-mesh) on 60 vCPUs (AMD EPYC).", "r²SCAN DFPT electron–phonon coupling with its ground state, Boltzmann resistivity and Eliashberg equations (8 atoms, 120 k-points, 15-point q-mesh, 7,680-point fine k- and q-mesh): 9.7 min on 60 vCPUs (AMD EPYC).", "Together these used 53 vCPU-hours."]}}